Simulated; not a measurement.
{"film": "Rh", "face": "Rh(100)", "precursor": "Rh(hfac)(CO)2", "co_reactants": ["NH3"], "abbreviations": {"Hhfac": "hexafluoroacetylacetone (enol), C5H2O2F6", "hfac": "hexafluoroacetylacetonate, C5HO2F6"}, "about": "A calculated cycle of thermal atomic layer deposition (ALD), in growth on one face of the film itself, so it says nothing of nucleation on another material. Its values are calculated, and use a measurement only where they say so. The precursor and the process may never have been tried, and volatility wasn't calculated. * marks an adsorbed species, (g) a gas and (s) a solid. Formulas show which atoms are joined, and no multiple bonds.", "caveat": "In rev-vdW-DF2's tests of this slab with Cl, CO and an adatom, a finer k-mesh than the energies' moved an energy of adsorption by up to 0.01 eV (0.6%), a wider cell (where the site was the same) by 0.007 eV (0.4%), and more held layers by 0.02 eV (1.1%), where the percentages are of those energies' mean size.", "series": ["Thermal ALD on Rh(100) with NH3, in which the metal's precursor changes", "Thermal ALD on Rh(100) from Rh(hfac)(CO)2, in which the co-reactant changes", "Thermal ALD from Rh(hfac)(CO)2 and NH3, in which the film or its face changes"], "conditions": "Rh(hfac)(CO)2 at 10 Pa for 2 s, then NH3 at 100 Pa for 10 s, each followed by 5 s in vacuum.", "method": {"slab": "The slab was cut from the crystal at rev-vdW-DF2's lattice (a = 3.811 Å), and is 7.6 Å thick, with its lowest 60% of atoms held. In rev-vdW-DF2 its surface energy is 14% above that of the lowest face that was tried, (111).", "dft": "Plane-wave PAW DFT in our DFT code. Each adsorbed fragment and each step was calculated alone on a slab about 11 to 14 Å wide. Learned potentials proposed poses and paths, and rev-vdW-DF2 gave the structures and the adsorbates' harmonic vibrations. r²SCAN+rVV10, optB88-vdW and RPBE are single points on those. optB88-vdW is close kin to rev-vdW-DF2, so their agreement shows little. RPBE has no dispersion, and can leave a molecule unbound on those structures, which acts as a false barrier to its landing, so its kinetics means little for bulky precursors.", "network": "The steps were listed by rule: the loss of each ligand, the scissions of small fragments, chosen transfers of H and of ligands, and the ways to volatile products. A step outside that list may be faster. A metal complex or silane that any of our cycles doses is taken only in the pose in which it lands, even where a step makes it on the face. Some have a form that is lower by 0.2 to about 2 eV, so such a step can be far too slow. A larger ligand breaks down only by the one or two routes that a rough search with the learned potential PET-MAD found easiest, and takes H in one order. That choice matters: for one Ru precursor, adding other cycles' carbon fragments cut the growth 7 to 600 times, and the precursor's own deposition thousands of times.", "rates": "Harmonic transition-state theory, on the adsorbates' own modes less a saddle's lowest, with those under 50 cm⁻¹ raised to that, and ideal gases with their full entropy. There's no tunnelling, and equivalent paths count once. Diffusion and a molecule's landing in its adsorbed state are assumed to have no barrier. An atom joins or leaves a solid, with no barrier, as a bare adatom. On a flat face a lone one usually lies well above the solid, so the last ligand may leave more easily at a real step or island. A metal atom can also do so with one of the face's O, as at a kink, and in a further run with one halogen. Either can give etching, which may or may not be real. Where DFT's layers of a compound film's own elements, or of Al or Zn, gather into islands, atoms also pass straight between those and the solids, which can speed etching as well as growth, though a step's values are a lone adatom's. Other atoms first have to leave theirs.", "simulation": "Our own mean-field rate equations, with 15 sites a nm² and nothing fitted to measurements, ran from the clean face for up to 100 cycles. Residues can go on building up for thousands, so even a growth that isn't marked as still changing may later fall, or stop. By-products never return, one with a metal, Si or B but no C or H leaves no faster than its vapour pressure in that functional allows (where it isn't also a reactant, and the calculated solids and 100 Pa of O2 can make it up; RPBE's is often many powers of ten above the others', and can give false etching), and the face keeps its structure. In a cycle, residues stay on top and block the face, and a solid that their chemical potentials favour is only noted. The precursor was also run by itself, on the steps that all its cycles on this face share, and once more with its metal's carbides, nitrides, oxides and phosphides free to grow and one atomic layer of the film within reach. Any carbon of its own can also become graphite, with no barrier, in a third such run, and in no other. In those three its own O, and its N except on a nitride, are crowded as its other fragments are. No other solid has a surface of its own, so the model can miss the growth of an oxide that ends a real window. The cycles ended sooner only where they repeated exactly, or were very slow to integrate. Any others are marked as still changing if their deposit varied by over 5% plus 0.005 atoms a nm² in the last 30, unless they swing. A swing's mean can depend on the time steps. Bare foreign adatoms that are under 1e-20 a site name no solid, unless the face also holds islands of them, or bare carbon chains.", "crowding": "A fragment's binding weakens as in DFT's layers of it, or of one with the same two or more atoms other than H, and steeply beyond the densest, which a small cell can make too sharp for a large ligand. Any other, and NH3, is raised by the layer's spreading pressure times its van der Waals footprint, and if it's volatile by at most its binding. Any attraction in DFT's layers is left out, unless single atoms gather into islands. A gas with a calculated vapour pressure counts as volatile above 1e-4 Pa, a sharp switch that can itself start or stop the growth. Only this cycle's own layers lend their curves, so another cycle on this face may crowd the same fragment differently. A molecule that may lie on top of the layer takes almost no room, so one that evaporates slowly can pile up past a layer. A metal complex's saddle is raised as its reactants are, and any other by the mean of its two sides. There are no hydrogen bonds between unlike species, so NH3 and H2O are hindered too much. In 5678 of our rev-vdW-DF2 calculations of a fragment or a saddle in a layer of another, made after this rule was chosen, the mean rise was 0.52 eV, and 0.80 eV by this rule, whose mean error was 0.50 eV (77% of the rises' mean size). 40% of those layers were of O, CO, Cl or F, and 75% on pure metals. A full layer can jam, since a step's products need their whole size in it, which can give a false lack of growth. Growth can be very sensitive to those sizes: making one residue 7% smaller cut one cycle's a hundredfold, and giving fragments that differ only in H their own sizes, in place of one, moved some onsets by over 200 K, in several functionals alike. The model also assumes that H crowds only H, that bare metal atoms crowd only each other, that a co-reactant's own O, N, halogen, Si, B, Al or Zn species crowd only each other (but for O beside a halide or oxide precursor), and that all the rest crowd each other. In DFT's layers those groups do crowd each other. The assumption stands in for a real layer's defects and for reactions on top of it, so the groups' amounts can add up to more than a real face holds. One further run has a single group. Where a layer was calculated in two cells, and its lone fragment binds more strongly in the wider one than in the narrower, that gain is left out, as is any smaller repulsion."}, "checks_against_measurements": ["This model missed our pass mark against published processes (70% of each outcome right, and temperatures within 50 K, better than guessing their median and 75% in order). So did an earlier version, whose cases guided its changes. It ran at its own doses, on flat faces, and is fitted to no case, but wasn't built blind to any. Growth counted, self-limited or not, at any temperature that the paper tried, unless one foreign solid stayed favoured. The figures are rev-vdW-DF2's. Its new cases are too few for a pass. Of 6 processes that grew the metal, it grew it in 3, but all of those are just old cases with one more dose. In 6 that grew an oxide or a nitride, it grew no metal, but nothing else either. For 7 precursors, its temperatures of decomposition were a mean 219 K from the published ones (42% of the absolute temperature; +162 K with its sign), or 120 K (23%; +40 K) if their carbon can become graphite, against 85 K for guessing their median. Many of the published ones are only upper bounds, and one is disputed. On the old cases, which are no test of the changes, it grew the metal in 19 of the 24 that did (RPBE in 4, and rev-vdW-DF2 in 2 if every adsorbate crowds every other), and wrongly in 3 of the 11 that didn't. It was off by 78 K (16%; +58 K) in 18 lowest reported temperatures of growth, against 47 K for guessing, and by 267 K (50%; +255 K) in 8 of decomposition, or 126 K (24%; +37 K) with graphite, against 86 K. Temperatures outside 50 to 650 °C count as those ends, and without graphite 9 of the 15 precursors didn't decompose below 650 °C. Most of the processes that grew the metal burn the ligands of Ru, Rh or Ir, and none confirms the model's growth from a chloride, or of a silicide or an aluminide.", "The model also missed our pass mark on published processes for Co, Cu, Ni, Pt, W and four nitrides, with no silicide or aluminide among them. They were listed beforehand, but the model was then changed after runs on closely related cycles, and a few weren't calculated. In rev-vdW-DF2 it grew the metal in 13 of 15 that did (7 if every adsorbate crowds every other, and 4 in RPBE), though two of those were only a Cu precursor's own decomposition. The count stayed at 13 until more of nitrogen's steps were added, which made it 14, but that came after these results had been seen, so the gain is no test. It grew the metal in just 2 of 12 more that had been set aside as poorer tests. It grew a conducting nitride in 2 of 10 that did, and only from 450 °C. Of 28 that gave an oxide, another nitride or nothing, it wrongly grew the conductor in 11 (4 with that crowding), and nothing in 14. With O₂ or O₃ as the only co-reactant, all 12 processes of Co, Cu, Ni and W really gave oxides, but it gave the metal in 7. It was off by a mean 122 K (23% of the absolute temperature; +89 K with its sign) in 11 lowest reported temperatures of growth, most of all on the nitrides, against 79 K for guessing their median. In 11 temperatures of decomposition, many only bounds and none on Cu or Ni, it was off by 264 K (51%; +264 K), or 135 K (26%; +84 K) with graphite, against 66 K. Those figures count as 650 °C the 2 that didn't grow below that, and the 7 that didn't decompose (1 with graphite).", "Against the tabulated enthalpies of 26 whole reactions of 12 precursors (halides, carbonyls and RuO₄), for each molecule of precursor, the mean absolute error was 1.57 eV (47% of the mean size) in rev-vdW-DF2, 1.59 (47%) in r²SCAN+rVV10, 1.94 (57%) in optB88-vdW and 1.76 (52%) in RPBE. Every one was too far uphill in every method, so the methods' spread doesn't show this error. VASP repeated three of them in all but RPBE, and was a further 0.05 to 0.36 eV uphill (2% to 13% of the error). In rev-vdW-DF2, 93 differences between them of over 0.3 eV (5.1 on average) were 15% off, and 95% had the right sign. So rev-vdW-DF2 missed our pass mark (0.5 eV and 15%). For 3 that burn two precursors' ligands, the mean absolute error was 5.53 eV (8.9% of the mean size) in rev-vdW-DF2, 4.46 (7.1%) in r²SCAN+rVV10, 5.67 (9.1%) in optB88-vdW and 4.88 (7.8%) in RPBE. So rev-vdW-DF2 missed our pass mark (the same).", "Against 15 barriers of small molecules on Ru, Rh, Ir and NiAl, derived from measurements (three are those of functionals that match molecular beams, one of them RPBE), the mean absolute error was 0.41 eV (46% of the mean size) in rev-vdW-DF2, 0.50 (55%) in r²SCAN+rVV10, 0.35 (39%) in optB88-vdW and 0.16 (18%) in RPBE. On average rev-vdW-DF2 put the 7 from the gas 0.56 eV (77%) too low, the 5 splittings on the surface 0.29 eV (31%) too low and the 3 recombinations 0.28 eV (22%) too high. In rev-vdW-DF2, 29 differences between them of over 0.2 eV (0.87 on average) were 58% off, and 86% had the right sign. So rev-vdW-DF2 missed our pass mark (0.2 eV and 25%, with differences under 50% off and 85% right in sign). RPBE met it. Trends between faces are barely tested. No measured case had a halogen, a precursor or a large ligand, or was on Mo or a silicide.", "Against 9 binding energies of H, O and small molecules on Ru, Rh and Ir, derived from measurements, the mean absolute error was 0.33 eV (29% of the mean size) in rev-vdW-DF2, 0.49 (43%) in r²SCAN+rVV10, 0.33 (29%) in optB88-vdW and 0.29 (25%) in RPBE. In rev-vdW-DF2, all of them were too strong. RPBE's error is mostly that of NH₃ and two alkanes, which it binds too weakly or not at all. In rev-vdW-DF2, 7 differences between them of over 0.2 eV (0.61 on average) were 25% off, and 100% had the right sign. So rev-vdW-DF2 missed our pass mark (0.2 eV and 25%, with differences under 50% off and 85% right in sign). Trends between faces are barely tested. No measured case had a halogen, a precursor or a large ligand, or was on Mo or a compound."], "this_network": {"fragments": 75, "steps": {"with a saddle": 112, "with no saddle on their lowest proposed path": 2, "with an estimated top": 1, "dropped, since a fragment of theirs falls apart by itself": 1}, "layers": 18}, "how_steps_are_given": "Each functional's list is the reaction energy and the barrier (electronic, in eV), and log10 of the rate constant per second at 200, 300 and 400 °C. All are for the bare face, and count from reactants that lie apart, so crowding changes them. A rate is the constant times each reactant's coverage, and a landing's is for one site at its dose's pressure. The bonds and the prefactor are rev-vdW-DF2's, and the prefactor goes with the electronic barrier at 300 °C. The lists of fastest steps rank only scissions, chosen transfers and desorption, and not additions or most other reverse steps, which may be faster.", "cycle": {"simulation": "rev-vdW-DF2's at 425 °C", "outcome": "self-limited growth", "its last cycle's balance for each Rh atom, to two figures, without traces but with side reactions, which an endless supply of gas can make huge": "Rh(hfac)(CO)2(g) + 4700 NH3(g) → Rh(s) + 0.31 CF3CHO(g) + 0.58 CO2(g) + 3.3 HCN(g) + 2.5 CO(g) + 7000 H2(g) + 2300 N2(g) + 5.1 HF(g)", "route": "One closed route along that cycle's net flows, for one unit of Rh. Others run beside it, so its net reaction needn't be the balance.", "net": {"reaction": "Rh(hfac)(CO)2(g) + 3 NH3(g) → Rh(s) + 3 HCN(g) + 4 CO(g) + 1/2 H2(g) + 6 HF(g)", "electronic energy, and free energy at 200, 300 and 400 °C with each gas at 1 bar, in eV": {"rev-vdW-DF2": [6.55, -1.23, -2.67, -4.12], "r²SCAN+rVV10": [7.62, -0.16, -1.6, -3.04], "optB88-vdW": [6.24, -1.54, -2.98, -4.42], "RPBE": [4.94, -2.84, -4.28, -5.72]}, "agreement": "The functionals agree on the sign at 300 °C, where they differ by up to 2.68 eV, or 93% of its mean size.", "by_other_methods": {"about": "Enthalpy at 298 K, partly from measurement. The gases and the solid's free atoms are in each method, in Gaussians, with rev-vdW-DF2's vibrations. The atoms condense by their elements' measured enthalpies of sublimation (CRC Handbook, 2000), and a compound forms from its elements in rev-vdW-DF2. It has no spin–orbit coupling, whose lowering of a heavy atom would put deposition further downhill. No rate or simulation uses it. Against the tabulated enthalpies of 12 reductions of gaseous halides and oxides by H₂, the mean absolute error was 0.46 eV (20% of the mean size) in ωB97M-V, 0.55 (23%) in ωB97M(2) and 0.35 (15%) in CCSD(T). So ωB97M-V missed our pass mark (0.5 eV and 15%). On the 26 reactions by which the slabs' methods were checked, the mean absolute error was 0.72 eV (21% of the mean size) in ωB97M-V, 0.85 (25%) in ωB97M(2) and 0.32 (9.4%) in CCSD(T). On the 3 that burn ligands, the mean absolute error was 1.68 eV (2.7% of the mean size) in ωB97M-V, 1.68 (2.7%) in ωB97M(2) and 0.32 (2.1%) in CCSD(T) (on the 1 that gave a value). No scored case had Rh or Ir.", "enthalpy_at_25_°C_eV": {"CCSD(T)": 3.17, "ωB97M-V": 3.76, "ωB97M(2)": 3.8}}}, "doses": [{"dose": "Rh(hfac)(CO)2", "sum": "Rh(hfac)(CO)2(g) + 2 C* → Rh(s) + 4 CO(g) + HF(g) + 5 CF*", "steps": [{"step": "Rh(hfac)(CO)2(g) → Rh(hfac)(CO)2*", "rev-vdW-DF2": [-4.26, 0.0, 3.6, 3.6, 3.5], "r²SCAN+rVV10": [-5.2, 0.0, 3.6, 3.6, 3.5], "optB88-vdW": [-4.24, 0.0, 3.6, 3.6, 3.5], "RPBE": [-1.37, 0.0, 3.6, 3.6, 3.5]}, {"step": "Rh(hfac)(CO)2* → Rh(hfac)(CO)* + CO*", "rev-vdW-DF2": [-0.08, 0.22, 10.6, 11.0, 11.3], "r²SCAN+rVV10": [-0.05, 0.2, 10.8, 11.2, 11.5], "optB88-vdW": [-0.08, 0.21, 10.7, 11.1, 11.4], "RPBE": [-0.2, 0.19, 10.9, 11.3, 11.5], "bonds_at_the_saddle": "Rh–C 2.76 Å", "log10_prefactor": 12.9}, {"step": "Rh(hfac)(CO)* → Rh(hfac)* + CO*", "rev-vdW-DF2": [0.27, 0.46, 8.0, 8.9, 9.5], "r²SCAN+rVV10": [0.27, 0.43, 8.4, 9.2, 9.7], "optB88-vdW": [0.27, 0.45, 8.1, 8.9, 9.5], "RPBE": [0.26, 0.47, 7.9, 8.8, 9.4], "bonds_at_the_saddle": "Rh–C 2.78 Å", "log10_prefactor": 12.9}, {"step": "Rh(hfac)* → Rh* + hfac*", "rev-vdW-DF2": [-0.06, 0.33, 8.8, 9.4, 9.8], "r²SCAN+rVV10": [-0.02, 0.31, 9.0, 9.6, 10.0], "optB88-vdW": [-0.07, 0.32, 8.9, 9.5, 9.9], "RPBE": [-0.18, 0.39, 8.2, 8.9, 9.4], "bonds_at_the_saddle": "Rh–O 2.92 Å", "log10_prefactor": 12.3}, {"step": "hfac* → CF3C(O)CC(CF3)O* + H*", "rev-vdW-DF2": [-0.26, 0.57, 8.5, 9.4, 9.9], "r²SCAN+rVV10": [-0.37, 0.54, 8.9, 9.6, 10.2], "optB88-vdW": [-0.17, 0.68, 7.4, 8.4, 9.1], "RPBE": [-0.12, 0.66, 7.6, 8.6, 9.3], "bonds_at_the_saddle": "C–H 1.44 Å", "log10_prefactor": 14.4}, {"step": "CF3C(O)CC(CF3)O* → CF2C(O)CC(CF3)O* + F*", "rev-vdW-DF2": [0.01, 0.98, 2.8, 4.6, 5.9], "r²SCAN+rVV10": [-0.07, 1.01, 2.5, 4.4, 5.7], "optB88-vdW": [-0.03, 0.95, 3.2, 4.9, 6.1], "RPBE": [0.15, 1.14, 1.1, 3.2, 4.7], "bonds_at_the_saddle": "C–F 1.89 Å", "log10_prefactor": 13.3}, {"step": "CF2C(O)CC(CF3)O* → CF3C(O)CC(CF)O* + F*", "rev-vdW-DF2": [-0.7, 0.52, 7.9, 8.9, 9.6], "r²SCAN+rVV10": [-0.8, 0.59, 7.2, 8.3, 9.0], "optB88-vdW": [-0.77, 0.44, 8.8, 9.6, 10.2], "RPBE": [-0.77, 0.41, 9.1, 9.9, 10.4], "bonds_at_the_saddle": "C–F 1.91 Å", "log10_prefactor": 13.5}, {"step": "CF3C(O)CC(CF)O* → CF3C(O)CCO* + CF*", "rev-vdW-DF2": [-0.49, 0.87, 4.9, 6.5, 7.6], "r²SCAN+rVV10": [-0.55, 0.91, 4.5, 6.2, 7.3], "optB88-vdW": [-0.39, 0.88, 4.8, 6.4, 7.5], "RPBE": [-0.45, 0.86, 5.0, 6.6, 7.7], "bonds_at_the_saddle": "C–C 2.18 Å", "log10_prefactor": 14.1}, {"step": "CF3C(O)CCO* → CC(CF3)O* + CO*", "rev-vdW-DF2": [-0.71, 0.54, 7.8, 8.7, 9.4], "r²SCAN+rVV10": [-0.74, 0.53, 7.8, 8.8, 9.4], "optB88-vdW": [-0.69, 0.53, 7.8, 8.8, 9.4], "RPBE": [-0.97, 0.52, 7.9, 8.9, 9.5], "bonds_at_the_saddle": "C–C 1.95 Å", "log10_prefactor": 13.5}, {"step": "CC(CF3)O* → CF3CO* + C*", "rev-vdW-DF2": [-1.2, 0.73, 5.5, 6.8, 7.7], "r²SCAN+rVV10": [-1.4, 0.72, 5.6, 6.9, 7.8], "optB88-vdW": [-1.12, 0.79, 4.9, 6.3, 7.3], "RPBE": [-0.96, 0.8, 4.7, 6.2, 7.2], "bonds_at_the_saddle": "C–C 1.85 Å", "log10_prefactor": 13.2}, {"step": "CF3CO* → CCF3* + O*", "rev-vdW-DF2": [-0.23, 1.03, 2.4, 4.3, 5.6], "r²SCAN+rVV10": [-0.32, 1.11, 1.6, 3.6, 5.0], "optB88-vdW": [-0.18, 1.01, 2.6, 4.5, 5.8], "RPBE": [-0.13, 1.02, 2.5, 4.4, 5.7], "bonds_at_the_saddle": "O–C 2.08 Å", "log10_prefactor": 13.3}, {"step": "CCF3* → CCF2* + F*", "rev-vdW-DF2": [0.08, 0.97, 3.1, 4.9, 6.2], "r²SCAN+rVV10": [-0.01, 1.03, 2.5, 4.4, 5.7], "optB88-vdW": [0.05, 0.93, 3.5, 5.2, 6.4], "RPBE": [0.22, 1.07, 2.1, 4.0, 5.4], "bonds_at_the_saddle": "C–F 2.13 Å", "log10_prefactor": 13.4}, {"step": "CCF2* → CF2* + C*", "rev-vdW-DF2": [-0.6, 0.99, 3.3, 5.1, 6.3], "r²SCAN+rVV10": [-0.73, 0.99, 3.3, 5.0, 6.3], "optB88-vdW": [-0.56, 1.0, 3.2, 5.0, 6.2], "RPBE": [-0.51, 0.96, 3.6, 5.3, 6.5], "bonds_at_the_saddle": "C–C 2.00 Å", "log10_prefactor": 13.7}, {"step": "CF2* → CF* + F*", "rev-vdW-DF2": [-0.89, 0.31, 9.6, 10.1, 10.5], "r²SCAN+rVV10": [-1.04, 0.27, 10.1, 10.5, 10.9], "optB88-vdW": [-0.86, 0.3, 9.8, 10.3, 10.6], "RPBE": [-0.77, 0.42, 8.5, 9.2, 9.7], "bonds_at_the_saddle": "F–C 1.73 Å", "log10_prefactor": 12.9}, {"step": "C* + F* → CF*", "times": "3", "rev-vdW-DF2": [0.42, 1.39, -1.5, 1.0, 2.9], "r²SCAN+rVV10": [0.61, 1.61, -3.8, -0.9, 1.2], "optB88-vdW": [0.43, 1.4, -1.6, 1.0, 2.8], "RPBE": [0.3, 1.3, -0.6, 1.8, 3.5], "bonds_at_the_saddle": "C–F 1.83 Å", "log10_prefactor": 13.3}, {"step": "C* + O* → CO*", "rev-vdW-DF2": [-0.24, 1.76, -6.1, -2.8, -0.5], "r²SCAN+rVV10": [-0.05, 1.95, -8.1, -4.5, -2.0], "optB88-vdW": [-0.37, 1.76, -6.1, -2.8, -0.5], "RPBE": [-0.64, 1.67, -5.1, -2.0, 0.2], "bonds_at_the_saddle": "C–O 1.87 Å", "log10_prefactor": 12.6}, {"step": "CO* → CO(g)", "times": "4", "rev-vdW-DF2": [2.12, 2.12, -6.1, -2.3, 0.3], "r²SCAN+rVV10": [2.33, 2.33, -8.4, -4.2, -1.3], "optB88-vdW": [2.06, 2.06, -5.5, -1.8, 0.7], "RPBE": [1.66, 1.66, -1.3, 1.7, 3.7], "log10_prefactor": 16.3}, {"step": "F* + H* → HF*", "rev-vdW-DF2": [0.45, 0.83, 5.1, 6.6, 7.6], "r²SCAN+rVV10": [0.67, 0.98, 3.6, 5.3, 6.5], "optB88-vdW": [0.47, 0.88, 4.6, 6.1, 7.2], "RPBE": [0.19, 0.82, 5.3, 6.7, 7.7], "bonds_at_the_saddle": "F–H 1.27 Å", "log10_prefactor": 13.9}, {"step": "HF* → HF(g)", "rev-vdW-DF2": [0.21, 0.21, 11.4, 11.7, 11.8], "r²SCAN+rVV10": [0.3, 0.3, 10.5, 10.9, 11.2], "optB88-vdW": [0.23, 0.23, 11.2, 11.5, 11.7], "RPBE": [0.03, 0.03, 13.0, 13.1, 13.1], "log10_prefactor": 13.5}, {"step": "Rh* → Rh(s)", "reaction_energy_eV": {"rev-vdW-DF2": -0.83, "r²SCAN+rVV10": -0.84, "optB88-vdW": -0.76, "RPBE": -0.67}}]}, {"dose": "NH3", "sum": "3 NH3(g) + 5 CF* → 3 HCN(g) + 1/2 H2(g) + 5 HF(g) + 2 C*", "steps": [{"step": "NH3(g) → NH3*", "times": "3", "rev-vdW-DF2": [-1.17, 0.0, 5.3, 5.2, 5.2], "r²SCAN+rVV10": [-1.29, 0.0, 5.3, 5.2, 5.2], "optB88-vdW": [-1.16, 0.0, 5.3, 5.2, 5.2], "RPBE": [-0.64, 0.0, 5.3, 5.2, 5.2]}, {"step": "CF* → C* + F*", "times": "5", "rev-vdW-DF2": [-0.42, 0.97, 3.3, 5.1, 6.3], "r²SCAN+rVV10": [-0.61, 0.99, 3.1, 4.9, 6.2], "optB88-vdW": [-0.43, 0.96, 3.4, 5.2, 6.4], "RPBE": [-0.3, 1.0, 3.0, 4.8, 6.1], "bonds_at_the_saddle": "C–F 1.83 Å", "log10_prefactor": 13.7}, {"step": "NH3* → NH2* + H*", "times": "3", "rev-vdW-DF2": [-0.17, 0.98, 3.0, 4.5, 5.6], "r²SCAN+rVV10": [-0.27, 0.96, 3.2, 4.7, 5.8], "optB88-vdW": [-0.14, 1.03, 2.4, 4.1, 5.2], "RPBE": [0.01, 1.15, 1.2, 3.0, 4.3], "bonds_at_the_saddle": "N–H 1.43 Å", "log10_prefactor": 13.1}, {"step": "NH2* → NH* + H*", "times": "3", "rev-vdW-DF2": [-0.17, 1.12, 3.4, 5.1, 6.4], "r²SCAN+rVV10": [-0.25, 1.15, 3.1, 4.9, 6.1], "optB88-vdW": [-0.1, 1.18, 2.8, 4.6, 5.9], "RPBE": [-0.01, 1.22, 2.3, 4.2, 5.6], "bonds_at_the_saddle": "N–H 1.56 Å", "log10_prefactor": 15.0}, {"step": "NH* → H* + N*", "times": "3", "rev-vdW-DF2": [0.2, 1.38, 0.4, 2.7, 4.3], "r²SCAN+rVV10": [0.18, 1.46, -0.4, 2.0, 3.8], "optB88-vdW": [0.23, 1.43, -0.1, 2.3, 4.0], "RPBE": [0.2, 1.39, 0.3, 2.6, 4.3], "bonds_at_the_saddle": "N–H 1.49 Å", "log10_prefactor": 14.9}, {"step": "C* + N* → CN*", "times": "3", "rev-vdW-DF2": [0.56, 2.21, -10.8, -6.7, -3.8], "r²SCAN+rVV10": [0.61, 2.33, -12.1, -7.8, -4.7], "optB88-vdW": [0.42, 2.18, -10.5, -6.5, -3.6], "RPBE": [0.42, 2.14, -10.1, -6.1, -3.3], "bonds_at_the_saddle": "C–N 1.87 Å", "log10_prefactor": 12.7}, {"step": "CN* + H* → HCN*", "times": "3", "rev-vdW-DF2": [0.09, 0.72, 5.1, 6.4, 7.4], "r²SCAN+rVV10": [0.23, 0.79, 4.3, 5.8, 6.9], "optB88-vdW": [0.06, 0.73, 4.9, 6.3, 7.3], "RPBE": [0.06, 0.72, 5.1, 6.4, 7.4], "bonds_at_the_saddle": "C–H 1.50 Å", "log10_prefactor": 12.7}, {"step": "HCN* → HCN(g)", "times": "3", "rev-vdW-DF2": [2.2, 2.2, -6.0, -2.0, 0.8], "r²SCAN+rVV10": [2.47, 2.47, -8.9, -4.4, -1.2], "optB88-vdW": [2.07, 2.07, -4.7, -0.9, 1.7], "RPBE": [1.39, 1.39, 2.6, 5.1, 6.8], "log10_prefactor": 17.3}, {"step": "F* + H* → HF*", "times": "5", "values": "as above"}, {"step": "HF* → HF(g)", "times": "5", "values": "as above"}, {"step": "2 H* → H2*, with no saddle by assumption", "times": "1/2", "note": "Many starts of H2* fell apart as they relaxed on the learned potential PET-MAD, so the simulation lets it split and rejoin with no saddle, beside any path that has one. DFT didn't test that.", "reaction_energy_eV": {"rev-vdW-DF2": 0.99, "r²SCAN+rVV10": 1.2, "optB88-vdW": 0.89, "RPBE": 0.8}}, {"step": "H2* → H2(g)", "times": "1/2", "rev-vdW-DF2": [0.05, 0.05, 11.3, 11.2, 11.2], "r²SCAN+rVV10": [0.08, 0.08, 11.0, 11.0, 11.0], "optB88-vdW": [0.07, 0.07, 11.1, 11.1, 11.1], "RPBE": [-0.05, 0.0, 12.4, 12.1, 11.9], "log10_prefactor": 11.7}]}]}, "competing_reactions": {"fastest_steps_of_each_reactant_and_ligand": {"Rh(hfac)(CO)2*": [{"step": "Rh(hfac)(CO)2* → Rh(hfac)(CO)* + CO*", "values": "as above"}, {"step": "Rh(hfac)(CO)2* → Rh(CO)2* + hfac*", "rev-vdW-DF2": [0.1, 0.91, 3.9, 5.5, 6.7], "r²SCAN+rVV10": [0.18, 0.93, 3.6, 5.3, 6.5], "optB88-vdW": [0.1, 0.9, 3.9, 5.5, 6.7], "RPBE": [-0.17, 0.87, 4.2, 5.8, 7.0], "bonds_at_the_saddle": "Rh–O 2.82 Å", "log10_prefactor": 13.5}, {"step": "Rh(hfac)(CO)2* → Rh(CF3C(O)CC(CF3)O)(CO)2* + H*", "rev-vdW-DF2": [0.31, 1.14, 2.6, 4.5, 5.8], "r²SCAN+rVV10": [0.29, 1.2, 2.0, 4.0, 5.4], "optB88-vdW": [0.4, 1.23, 1.7, 3.7, 5.2], "RPBE": [0.28, 1.21, 1.8, 3.9, 5.3], "bonds_at_the_saddle": "C–H 1.62 Å", "log10_prefactor": 14.5}, {"step": "Rh(hfac)(CO)2* → Rh(hfac)(CO)2(g)", "rev-vdW-DF2": [4.26, 4.26, -25.9, -18.0, -12.5], "r²SCAN+rVV10": [5.2, 5.2, -36.0, -26.3, -19.5], "optB88-vdW": [4.24, 4.24, -25.7, -17.8, -12.3], "RPBE": [1.37, 1.37, 4.9, 7.4, 9.2], "log10_prefactor": 19.4}], "NH3*": [{"step": "NH3* + O* → NH2* + OH*", "rev-vdW-DF2": [-0.2, 0.51, 6.6, 7.4, 7.9], "r²SCAN+rVV10": [-0.25, 0.55, 6.3, 7.1, 7.7], "optB88-vdW": [-0.2, 0.51, 6.7, 7.4, 7.9], "RPBE": [-0.16, 0.5, 6.7, 7.5, 8.0], "bonds_at_the_saddle": "N–H 1.54 Å, H–O 1.07 Å", "log10_prefactor": 11.9}, {"step": "NH3* + F* → NH2* + HF*", "rev-vdW-DF2": [0.28, 0.63, 6.3, 7.3, 7.9], "r²SCAN+rVV10": [0.4, 0.69, 5.8, 6.8, 7.5], "optB88-vdW": [0.33, 0.68, 5.8, 6.8, 7.5], "RPBE": [0.2, 0.68, 5.8, 6.8, 7.5], "bonds_at_the_saddle": "N–H 1.43 Å, H–F 1.08 Å", "log10_prefactor": 12.8}, {"step": "hfac* + NH3* → Hhfac* + NH2*", "rev-vdW-DF2": [-0.18, 0.71, 4.5, 5.6, 6.4], "r²SCAN+rVV10": [-0.22, 0.71, 4.4, 5.6, 6.4], "optB88-vdW": [-0.14, 0.73, 4.3, 5.4, 6.3], "RPBE": [0.03, 0.88, 2.6, 4.1, 5.1], "bonds_at_the_saddle": "N–H 1.70 Å, O–H 1.04 Å", "log10_prefactor": 11.8}, {"step": "NH3* → NH3(g)", "rev-vdW-DF2": [1.17, 1.17, 3.5, 5.5, 6.8], "r²SCAN+rVV10": [1.29, 1.29, 2.2, 4.3, 5.8], "optB88-vdW": [1.16, 1.16, 3.6, 5.5, 6.8], "RPBE": [0.64, 0.64, 9.1, 10.1, 10.7], "log10_prefactor": 15.7}, {"step": "NH3* → NH2* + H*", "values": "as above"}], "CO*": [{"step": "CO* → CO(g)", "values": "as above"}, {"step": "CO* → C* + O*", "rev-vdW-DF2": [0.24, 2.0, -8.6, -5.0, -2.5], "r²SCAN+rVV10": [0.05, 2.01, -8.7, -5.1, -2.5], "optB88-vdW": [0.37, 2.13, -10.0, -6.1, -3.4], "RPBE": [0.64, 2.31, -11.9, -7.7, -4.8], "bonds_at_the_saddle": "C–O 1.87 Å", "log10_prefactor": 12.6}], "hfac*": [{"step": "hfac* → CF3C(O)CC(CF3)O* + H*", "values": "as above"}, {"step": "hfac* → CHC(CF3)O* + CF3CO*", "rev-vdW-DF2": [-0.51, 0.6, 7.1, 8.2, 8.9], "r²SCAN+rVV10": [-0.62, 0.58, 7.3, 8.4, 9.1], "optB88-vdW": [-0.46, 0.64, 6.7, 7.9, 8.7], "RPBE": [-0.5, 0.63, 6.8, 7.9, 8.8], "bonds_at_the_saddle": "C–C 1.90 Å", "log10_prefactor": 13.5}, {"step": "hfac* + NH3* → Hhfac* + NH2*", "values": "as above"}]}, "the_precursor_alone": {"about": "One dose and purge of the precursor on the clean face at 400 °C, in rev-vdW-DF2's simulation.", "gases_given_off_less_taken_up_per_nm2": {"CO(g)": 5.4, "Rh(hfac)(CO)2(g)": -2.6, "HF(g)": 2.6, "CO2(g)": 2.3, "CF3CHO(g)": 0.047, "H2(g)": 0.011}, "left_on_each_nm2": {"CF*": 5.8, "CCF3*": 2.0, "CF3CO*": 0.42, "F*": 0.12}, "one_of_its_routes": "Rh(hfac)(CO)2(g) → Rh(s) + CCF3* + CO2(g) + 2 CO(g) + HF(g) + 2 CF*", "steps": [{"step": "Rh(hfac)(CO)2(g) → Rh(hfac)(CO)2*", "values": "as above"}, {"step": "Rh(hfac)(CO)2* → Rh(hfac)(CO)* + CO*", "values": "as above"}, {"step": "Rh(hfac)(CO)* → Rh(hfac)* + CO*", "values": "as above"}, {"step": "Rh(hfac)* → Rh* + hfac*", "values": "as above"}, {"step": "hfac* → CF3C(O)CC(CF3)O* + H*", "values": "as above"}, {"step": "CF3C(O)CC(CF3)O* → CF2C(O)CC(CF3)O* + F*", "values": "as above"}, {"step": "CF2C(O)CC(CF3)O* → CF3C(O)CC(CF)O* + F*", "values": "as above"}, {"step": "CF3C(O)CC(CF)O* → CF3C(O)CCO* + CF*", "values": "as above"}, {"step": "CF3C(O)CCO* → CC(CF3)O* + CO*", "values": "as above"}, {"step": "CC(CF3)O* → CF3CO* + C*", "values": "as above"}, {"step": "CF3CO* → CCF3* + O*", "values": "as above"}, {"step": "CO* + O* → CO2*", "rev-vdW-DF2": [0.68, 0.94, 2.1, 3.9, 5.1], "r²SCAN+rVV10": [0.67, 1.07, 0.8, 2.8, 4.1], "optB88-vdW": [0.71, 0.95, 2.0, 3.8, 5.0], "RPBE": [0.76, 0.96, 2.0, 3.7, 5.0], "bonds_at_the_saddle": "O–C 1.75 Å", "log10_prefactor": 12.1}, {"step": "CO2* → CO2(g)", "rev-vdW-DF2": [0.43, 0.43, 11.8, 12.6, 13.1], "r²SCAN+rVV10": [0.75, 0.75, 8.4, 9.8, 10.7], "optB88-vdW": [0.4, 0.4, 12.2, 12.9, 13.1], "RPBE": [-0.47, 0.0, 13.0, 13.1, 13.1], "log10_prefactor": 16.4}, {"step": "CO* → CO(g)", "times": "2", "values": "as above"}, {"step": "C* + F* → CF*", "values": "as above"}, {"step": "F* + H* → HF*", "values": "as above"}, {"step": "HF* → HF(g)", "values": "as above"}, {"step": "Rh* → Rh(s)", "values": "as above"}]}, "by_thermodynamics": {"about": "Each reactant's most favourable overall reaction by itself or with the film, whatever its rate, among the calculated solids and this network's gases, by rev-vdW-DF2's free energy at 300 °C.", "Rh(hfac)(CO)2": {"reaction": "2/3 Rh(s) + Rh(hfac)(CO)2(g) → 5/3 RhF3(s) + 5 C(s) + 2 CO2(g) + HF(g)", "electronic energy, and free energy at 200, 300 and 400 °C with each gas at 1 bar, in eV": {"rev-vdW-DF2": [-2.34, -3.23, -3.4, -3.56], "r²SCAN+rVV10": [-3.15, -4.04, -4.2, -4.36], "optB88-vdW": [-2.96, -3.85, -4.02, -4.18], "RPBE": [-0.99, -1.88, -2.05, -2.21]}, "agreement": "The functionals agree on the sign at 300 °C, where they differ by up to 2.15 eV, or 63% of its mean size."}, "NH3": {"reaction": "NH3(g) → 3/2 H2(g) + 1/2 N2(g)", "electronic energy, and free energy at 200, 300 and 400 °C with each gas at 1 bar, in eV": {"rev-vdW-DF2": [0.84, -0.01, -0.12, -0.24], "r²SCAN+rVV10": [0.99, 0.14, 0.03, -0.09], "optB88-vdW": [0.77, -0.08, -0.19, -0.31], "RPBE": [0.8, -0.05, -0.16, -0.28]}, "agreement": "The functionals disagree on the sign at 300 °C, where they differ by up to 0.22 eV, or 176% of its mean size."}}, "decomposition_in_the_gas": {"method": "Single points in Gaussian bases in our DFT code, on PBE0-D3(BJ) structures, for the single steps that a search with the learned potential OrbMol-v2 found likeliest. Saddles have transition-state theory's rates, and bonds that break without one a ceiling, from rejoining at every collision. The rates are for 10 Pa of the vapour in 100 Pa of N2, and are forward ones alone, so less is lost where the products rejoin. Surfaces, chains and routes of several steps aren't counted, and can be far faster. Against 5 measured rates of silanes' and aluminium alkyls' eliminations at high pressure, the rates were off by a mean factor of 18.1 in ωB97M-V, 19.8 in PBE0-D3(BJ) and 86.0 in r²SCAN-D4. As free-energy barriers, in ωB97M-V, 8 differences between them of over 0.2 eV (0.68 on average) were 29% off, and 100% had the right sign. So ωB97M-V missed our pass mark (tenfold, with differences under 50% off and 85% right in sign). No transition metal's rate was checked, nor the slowing at low pressure. These rates aren't in the simulation.", "Rh(hfac)(CO)2": {"fastest_at_400_°C": "Rh(hfac)(CO)2 → Rh(hfac)(CO) + CO", "log10 of a ceiling on the calculated channels' forward rate per second at 200, 300 and 400 °C": {"ωB97M-V": [-3.6, 0.2, 2.9], "PBE0-D3(BJ)": [-6.6, -2.2, 0.8], "r²SCAN-D4": [-8.3, -3.6, -0.4], "ωB97M(2)": [-6.4, -2.1, 1.0], "CCSD(T)": [-5.9, -1.6, 1.3]}}, "NH3": {"fastest_at_400_°C": "NH3 → NH2 + H", "log10 of a ceiling on the calculated channels' forward rate per second at 200, 300 and 400 °C": {"ωB97M-V": [-38.2, -29.6, -23.6], "PBE0-D3(BJ)": [-36.8, -28.6, -22.7], "r²SCAN-D4": [-36.3, -28.1, -22.3], "ωB97M(2)": [-38.4, -29.8, -23.8], "CCSD(T)": [-37.9, -29.4, -23.5]}}}}, "simulated_growth": {"about": "Simulated every 25 °C. Growth is the metal's atoms a nm² in the last cycle, and counts from 0.15. It's unlimited, as in chemical vapour deposition, if it's over 30 or if a dose of the precursor by itself still deposits over a quarter as much after 200 to 1,900 s of it, on the shared steps, which lack any traps or routes that this cycle's add. That deposit may then still be changing, by tenfold or more. What one reactant deposits otherwise is named at about that share, and etching is a net loss of the metal. Such rates assume an endless supply of gas. Self-limited growth needn't be saturated, since the cycle may clear the residues that stop a reactant by itself. A window is where growth is self-limited, the metal's share of the deposit is within 9 at.% of the film's, the precursor doesn't go on depositing with its residues, and no foreign solid is named. One is named only if it's favoured at the end of every dose (in unlimited growth, of the precursor's), among the elements and the incomplete set of compounds, nearly all binary, that were calculated. The face also has to hold over one atom a nm² of each of its foreign elements, even if only in whole ligands, so a solid may be favoured within a window too. Of several, the one that gains most for each of its atoms is named, though another may be more stable. Where the cycles swing, and no solid passes that test in all of them, one that passes it in over half of them is named. All four functionals put every checked deposition from a halide, a carbonyl or RuO4 too far uphill, by about half of its enthalpy's mean size, so a lack of growth, or etching, may be false even where they agree.", "doubt": "The precursor's carbon has no sink in the model's main runs, so any that stays shuts the face, and limits the growth by assumption. A lack of deposition by the precursor alone, or a window's upper end, is therefore no sign that it's stable. In the other limit, if its carbon can also become graphite with no barrier, which may be too easy, the precursor alone still stops up to 650 °C in rev-vdW-DF2. Other residues, or fragments that don't reach bare C, can still shut the face, so that is no sign of stability either. At 400 °C in optB88-vdW the cycles don't settle, but swing, and their mean is given. Such swings need the model's uniform layer, and may not be real. Near or below the simulated amounts of N*, DFT's layers rebuild the face or react, so their saturation is unsure, and a real face may go on reacting.", "rev-vdW-DF2": {"outcomes": {"50 to 375 °C": "no growth of Rh, with solid C favoured", "400 °C": "no growth of Rh", "425 to 650 °C": "self-limited growth"}, "°C": [100, 150, 200, 250, 300, 350, 400], "Rh in a cycle": [0, 0, 0, 0, 0, 0.013, 0.08], "Rh from the precursor alone, with no sink for its carbon": [0, 0, 0, 0, 0, 0, 0], "Rh from the precursor alone, if its residues can form solids, and its carbon graphite, with no barrier": [0, 0, 0, 0, 0, 0, 0], "where_the_layer_swings_from_cycle_to_cycle_so_that_the_last_ones'_mean_is_given": "350 °C", "C left in broken ligands by its first dose": [7.7, 7.6, 8.8, 9.3, 9.8, 10, 11], "at_400_°C_where_the_cycles_give_no_growth": {"left_on_each_nm2": {"C*": 6.8, "N*": 3.6}, "most_limiting_step": "C* + N* → CN*, in the dose and purge of NH3. Its barrier on the bare face is 2.21 eV. Made ten times faster both ways, it raises the growth a few cycles later from 0.08 to 0.41, the most of 40 tried that pile up no residue. Over the last 20 of 200 more cycles the mean growth is 0.42 with that haste, and 0.08 without."}}, "r²SCAN+rVV10": {"outcomes": {"50 to 400 °C": "no growth of Rh, with solid C favoured", "425 to 450 °C": "self-limited growth, with solid C favoured", "475 to 650 °C": "self-limited growth"}, "°C": [100, 150, 200, 250, 300, 350, 400], "Rh in a cycle": [0, 0.015, 0, 0, 0, 0.016, 0.12], "Rh from the precursor alone, with no sink for its carbon": [0, 0.014, 0, 0, 0, 0, 0], "Rh from the precursor alone, if its residues can form solids, and its carbon graphite, with no barrier": [0, 0.011, 0, 0, 0, 0, 0], "still_changing_in_the_last_cycle": "150 °C", "earlier_cycles_that_did_grow_where_the_last_doesn't,_if_ten_or_more": {"175 °C": 10}, "C left in broken ligands by its first dose": [8.3, 7.8, 8.0, 9.7, 9.6, 9.8, 10], "at_400_°C_where_the_cycles_give_no_growth": {"left_on_each_nm2": {"C*": 9.4, "N*": 6.1}, "most_limiting_step": "C* + N* → CN*, in the dose and purge of NH3. Its barrier on the bare face is 2.33 eV. Made ten times faster both ways, it raises the growth a few cycles later from 0.12 to 0.68, the most of 38 tried that pile up no residue. Over the last 20 of 200 more cycles the mean growth is 0.68 with that haste, and 0.12 without."}}, "optB88-vdW": {"outcomes": {"50 to 425 °C": "no growth of Rh, with solid C favoured", "450 to 475 °C": "self-limited growth, with solid C favoured", "500 to 650 °C": "self-limited growth"}, "°C": [100, 150, 200, 250, 300, 350, 400], "Rh in a cycle": [0.012, 0, 0, 0, 0, 0.0053, 0.054], "Rh from the precursor alone, with no sink for its carbon": [0, 0, 0, 0, 0, 0, 0], "Rh from the precursor alone, if its residues can form solids, and its carbon graphite, with no barrier": [0, 0, 0, 0, 0, 0, 0], "still_changing_in_the_last_cycle": "125 °C", "where_the_layer_swings_from_cycle_to_cycle_so_that_the_last_ones'_mean_is_given": "400 to 425 °C", "C left in broken ligands by its first dose": [8.2, 8.4, 9.2, 9.5, 10, 10, 10], "at_400_°C_where_the_cycles_give_no_growth": {"left_on_each_nm2": {"C*": 6.9, "N*": 2.0}}}, "RPBE": {"outcomes": {"50 °C": "no growth of Rh, with solid C favoured", "75 °C": "no growth of Rh", "100 to 500 °C": "no growth of Rh, with solid C favoured", "525 °C": "no growth of Rh", "550 to 650 °C": "self-limited growth"}, "°C": [100, 150, 200, 250, 300, 350, 400], "Rh in a cycle": [0, 0, 0, 0, 0, 0, 0], "Rh from the precursor alone, with no sink for its carbon": [0.0099, 0, 0, 0, 0, 0, 0], "Rh from the precursor alone, if its residues can form solids, and its carbon graphite, with no barrier": [0.01, 0, 0, 0, 0, 0, 0], "where_the_layer_swings_from_cycle_to_cycle_so_that_the_last_ones'_mean_is_given": "425 to 475 °C", "C left in broken ligands by its first dose": [5.7, 4.7, 10, 9.9, 7.4, 6.4, 5.5], "at_400_°C_where_the_cycles_give_no_growth": {"left_on_each_nm2": {"C*": 6.9, "N*": 0.85}}}, "rev-vdW-DF2, if every adsorbate crowds every other": {"50 to 525 °C": "no growth of Rh, with solid C favoured", "550 to 650 °C": "self-limited growth, with solid C favoured"}}, "one_simulated_cycle": {"about": "Cycle 37 of rev-vdW-DF2's simulation at 425 °C, on each nm². Only the largest amounts are given.", "doses": [{"dose": "Rh(hfac)(CO)2", "gases_given_off_less_taken_up": {"CO(g)": 0.53, "N2(g)": 0.49, "Rh(hfac)(CO)2(g)": -0.21, "CO2(g)": 0.12, "HF(g)": 0.1, "CF3CHO(g)": 0.064, "H2(g)": 0.02}, "left_after_its_purge": {"C*": 6.3, "N*": 1.5, "CF*": 0.95}}, {"dose": "NH3", "gases_given_off_less_taken_up": {"H2(g)": 1400, "NH3(g)": -970, "N2(g)": 480, "HF(g)": 0.95, "HCN(g)": 0.68}, "left_after_its_purge": {"C*": 6.6, "N*": 2.5}}]}, "simulated_window_up_to_400_°C": {"rev-vdW-DF2": "none", "r²SCAN+rVV10": "none", "optB88-vdW": "none", "RPBE": "none", "agreement": "No functional has one.", "rev-vdW-DF2, if every adsorbate crowds every other": "none", "solids_within_a_cycle": "At 425 °C rev-vdW-DF2 favours solid C after Rh(hfac)(CO)2, by 0.60 eV an atom. The model keeps such atoms on top, for another dose to remove, so a real film may be less pure, or that solid."}}